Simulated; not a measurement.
{"formula": "ZnSnF6", "space_group": "R-3", "property": "dielectric response", "method": {"name": "r²SCAN perturbation theory, at 0 K", "program": "dft", "known_error": "In our tests against measurements, in r²SCAN, electronic permittivities of main-group and closed-shell compounds were typically 4% too high (65 crystals), and static ones under 20 were 4% off (85, mostly measured at room temperature)."}, "notes": ["The indices and the reflectance, at normal incidence, hold well below the gap and above the vibrations, and the polarisability is by Clausius and Mossotti's relation. A single permittivity is a mean over directions, and the single index and the reflectance follow from the mean electronic permittivity. The principal indices are listed lowest first, and the birefringence is their spread.", "Tensors have x along a and y in the plane of a and b, and a Born tensor is that of the atom at its site's listed position, with a row for each direction of the field.", "The listed frequencies are harmonic, at Γ and transverse, with each degenerate set given once. Stability away from Γ wasn't calculated.", "The values leave out spin–orbit coupling.", "The remaining notes are on the crystal's structure and ground state.", "The gap of a halide in r²SCAN is typically 25 to 35% too narrow, by our tests."], "values": {"static_permittivity": 5.94, "electronic_permittivity": 2.25, "ionic_permittivity": 3.69, "refractive_index": 1.5, "principal_refractive_indices": [1.497, 1.497, 1.509], "birefringence": 0.012, "reflectance_below_the_gap": 0.04, "electronic_polarisability_Å3_per_formula_unit": 7.48, "static_permittivity_tensor": [[5.7, 0, 0], [0, 5.7, 0], [0, 0, 6.42]], "electronic_permittivity_tensor": [[2.24, 0, 0], [0, 2.24, 0], [0, 0, 2.28]], "born_charges_e": [{"site": "Zn", "mean": 2.41, "tensor": [[2.35, -0.24, 0], [0.24, 2.35, 0], [0, 0, 2.52]]}, {"site": "Sn", "mean": 3.84, "tensor": [[3.82, 0.27, 0], [-0.27, 3.82, 0], [0, 0, 3.88]]}, {"site": "F", "mean": -1.04, "tensor": [[-1.13, -0.27, 0.41], [-0.26, -0.93, 0.28], [0.41, 0.27, -1.07]]}], "infrared_active_frequencies_cm-1": [146, 165, 175, 197, 296, 300, 556, 559], "permittivity_that_each_adds": [0.79, 0.72, 0.67, 0.44, 0.52, 0.02, 0.21, 0.34], "other_optical_frequencies_cm-1": [122, 212, 260, 275, 451, 617], "highest_polar_longitudinal_frequency_cm-1": 637}, "structure": {"cell": {"a": 5.139, "c": 13.935}, "sites": [["Zn", "3a", 0, 0, 0], ["Sn", "3b", 0, 0, 0.5], ["F", "18f", 0.0038, 0.3733, 0.2488]], "relaxed_in": "r²SCAN", "starting_structure": "a calculated one from the Materials Project"}, "ground_state": {"method": "r²SCAN", "program": "dft", "energy_above_hull_meV_per_atom": 0, "magnetic_order": "none"}, "notes_on_the_results": {"notes": ["Of the 3.69 that the ions add to the mean permittivity, 0.79 comes from the vibration at 146 cm⁻¹ (kinetic energy 85% F and 15% Zn), 0.72 from that at 165 cm⁻¹ (56% F and 44% Zn) and 0.67 from that at 175 cm⁻¹ (41% F, 36% Zn and 22% Sn). The polar vibrations' mean frequency, weighted by what each adds and taken over inverse squares, is 188 cm⁻¹.", "The lowest optical vibration's kinetic energy is 100% F, and the highest one's 100% F.", "The structure's symmetry forbids piezoelectricity."]}, "run_times": {"this_property": ["r²SCAN DFPT Γ-point phonons, permittivity and Born charges with their ground state (8 atoms, 98 k-points): 1.9 min on 16 vCPUs (AMD EPYC)."]}}